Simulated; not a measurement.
{"formula": "CsCuAuBr6", "space_group": "P1", "property": "effective masses", "method": {"name": "r²SCAN+rVV10 without spin–orbit coupling or phonons, as the bare bands' conductivity masses, averaged over each edge's carriers at 300 K", "program": "The DFT code and BoltzTraP2 26.3.1"}, "notes": ["A carrier's mass is the harmonic mean over directions.", "The distance to the next band is the least at one k-point, among the states within 0.1 eV of the edge.", "A density-of-states mass is that of one band with both spins which would hold as many carriers.", "Spin–orbit coupling on its heavy atoms can change the masses markedly.", "The moments are held in their order, which a real crystal may have lost at 300 K. Another order, even of nearly the same energy, can halve or double a heavy mass.", "Coordinates of k are in the reciprocal axes of the conventional cell.", "The remaining notes are on the crystal's structure and ground state.", "r²SCAN binds monovalent Cu in halides too weakly against divalent Cu and the metal, by 0.3 to 0.5 eV for each Cu atom in our tests against measurement. So it makes the real CuCl, CuBr and CuI unstable, and halides with less Cu too stable.", "Without a U, the gap in r²SCAN+rVV10 of a compound with moments on an open d shell can be several times too narrow.", "r²SCAN+rVV10 can choose the wrong magnetic order, or give one to a crystal that really has none."], "caution": "Some of these results are doubtful; see the notes after them.", "structure": {"cell": {"a": 6.529, "b": 6.121, "c": 7.993, "alpha": 92.06, "beta": 85.54, "gamma": 66.78}, "sites": [["Cs", "1a", 0, 0, 0], ["Cu", "1a", 0.5337, 0.7851, 0.2468], ["Au", "1a", 0.4551, 0.4402, 0.5649], ["Br", "1a", 0.1276, 0.4588, 0.7422], ["Br", "1a", 0.239, 0.8404, 0.4709], ["Br", "1a", 0.4002, 0.1884, 0.1908], ["Br", "1a", 0.6673, 0.0452, 0.6503], ["Br", "1a", 0.639, 0.6219, -0.0329], ["Br", "1a", 0.7841, 0.449, 0.3869]], "relaxed_in": "r²SCAN+rVV10", "starting_structure": "a calculated one from the Alexandria database"}, "values": {"electron_mass_mₑ": 16, "electron_masses_by_direction_mₑ": {"at 18° from [011]": 10, "at 18° from the normal to the bc plane": 17, "at 13° from [01−1]": 27}, "electron_density_of_states_mass_mₑ": 9.5, "effective_density_of_conduction_states_at_300_K_per_cm3": 7.4e+20, "conduction_bottom_at": "near k = (0.32, 0.12, −0.05)", "distance_to_the_next_conduction_band_of_its_spin_eV": 0.33, "distance_to_the_conduction_bottom_of_the_other_spin_eV": 0.37, "hole_mass_mₑ": 5.4, "hole_masses_by_direction_mₑ": {"at 6° from [01−1]": 3.4, "at 5° from the normal to the bc plane": 6.9, "at 21° from [011]": 8.6}, "hole_density_of_states_mass_mₑ": 5.5, "effective_density_of_valence_states_at_300_K_per_cm3": 3.3e+20, "valence_top_at": "near k = (0.65, 0.38, 0.37)", "distance_to_the_next_valence_band_of_its_spin_eV": 0.1, "distance_to_the_valence_top_of_the_other_spin_eV": 0.07}, "ground_state": {"method": "r²SCAN+rVV10", "program": "dft", "energy_above_hull_meV_per_atom": 64, "magnetic_order": "ferromagnetic", "kind_of_order_is_decided_in_this_method": false}, "notes_on_the_results": {"notes": ["HSE06 puts the conduction bottom near k = (0.18, −0.43, 0.36), so the electrons' masses may differ from these.", "HSE06 puts the valence top near k = (0.33, 0.6, −0.4), so the holes' masses may differ from these.", "The gap of these bands, 0.80 eV, is well under HSE06's, 1.89, but HSE06 can overstate the gaps of such compounds, so either may be the nearer.", "The remaining notes are on the crystal's structure and ground state.", "The crystal's relaxation moved far from the starting structure.", "The magnetic order is undecided, since the lowest states are too close to rank with confidence.", "The gap depends on the order: in r²SCAN+rVV10 and on the same k-points, another state, with opposed spins and no net moment, has a gap that is 0.06 eV wider."], "on_the_method": {"known_error": "We have no test on magnets or on bands as narrow as its electrons' and holes', whose masses depend strongly on the functional, and whose real carriers often hop as small polarons."}}, "run_times": {"this_property": ["r²SCAN+rVV10 single point with band energies, 5 runs (9 atoms, 144 k-points, spin-polarised): from 29 s (bands at 2 k-points) to 76 s (bands at 320 k-points) on 16 vCPUs (Intel Xeon), summing to 4.5 min.", "BoltzTraP2, band interpolation and Boltzmann transport (9 atoms, 9 bands, 364 irreducible k-points): 6 s on 4 vCPUs (AMD EPYC).", "Together these used 73 vCPU-minutes."]}}